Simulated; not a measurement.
{"film": "amorphous In–Zn oxide (In:Zn = 5:1)", "defect": "one or two trapped holes", "series": "Trapped holes in amorphous In–Zn oxide (In:Zn = 5:1), from site to site", "method": "Plane-wave PAW DFT in our DFT code, at the one k-point (¼, ¼, ¼) and at the film's own fixed lattice. r²SCAN found the structures, with the middle of a smooth cutoff at 330 eV in the searches and then at 540 eV. HSE06, DD-PBE0 and HISS are single points at those structures, at 510 eV. DD-PBE0 has 1/ε∞ = 0.244 of exact exchange, by the film's calculated ε∞, and HISS is a double range-separated hybrid. An even number of electrons was relaxed without spin, and then tested for a lower magnetic state in r²SCAN, but not in the hybrids. \"HSE06, relaxed\" is no single point, but has each structure converged again in HSE06. At each charge DFT relaxed starting structures about the site. Where a first round of those gave a form of the wanted sort, with an even number of electrons, a learned potential proposed more. The lowest form of that sort was taken, which needn't be the lowest in the cell. Where hops were searched, it then settled, step by step, into any lower minimum that it reaches with its charge kept, either over less than 0.2 eV or, if that minimum is no hop away, by a way no higher than its lowest hop. The film wasn't annealed about it. No atom comes or goes, and charge 0 is the perfect film. At +2 two O are bonded, as a peroxide. The first starts lay within about 3.5 Å of the chosen O, and were followed wherever they relaxed to. At +1 one hole is trapped, within 4.2 Å of the chosen O, and may lie on other atoms. A single hole counts as trapped if two atoms have at least 0.45 of its spin in r²SCAN, by Hirshfeld's moments. r²SCAN tends to spread a hole, and to distort the film too little about it. It may find none where a hybrid would, and the hybrids' single points may bind one too weakly. That, or a missed form, would make the correlation energy U too low. So a hole was also relaxed in HSE06 directly, with the metals pushed back from one O near the defect, and the spin set there. It began from r²SCAN's lowest minimum, or from the form with no hole, and r²SCAN's starts may include its result. In \"HSE06, relaxed\", levels and comparisons between sites take the lower of the two forms, unless that hole went over 4.2 Å away. Where it's over 0.1 eV the lower, those comparisons leave out the other methods' values that involve this charge, as a film's means always do. They leave out those values in every method where HSE06's hole didn't stay at the defect, and r²SCAN's lies over 0.2 eV above one that spread or went elsewhere. A formation energy has the Fermi level at the same method's conduction edge and has Kumagai and Oba's correction for a charge's images. A level (q/q′) is the Fermi level at which those charges' lowest forms tie. Unless they say otherwise, levels are counted from the same method's conduction edge in the perfect cell, with its atoms at rest, so a positive one is in the band. The valence edge is that cell's highest filled level, and a level under it means that the holes would rather be in the band. Two charges' forms may lie at different places, and what is calculated from both then includes the energy of that move. The edges are from a 2×2×2 mesh through Γ. Electrons that spread over more than a quarter of the atoms are the band's, and give no value. Atoms' charges and spins, lengths and harmonic wavenumbers are r²SCAN's, the last with all but the defect's own atoms held. A free energy adds the ideal gases, those atoms' modes and an O₂'s spin states, less the chosen O's three modes for each O of the film that those atoms include or replace, and no other change in the film's vibrations or edges. To see whether the glass itself had relaxed, each of r²SCAN's forms was undone and relaxed, which can miss a gain. A form one hop away wasn't, and may include one. It's the end of a hop that was recorded, and others may end lower. In, Ga and Zn count as bonded to O, F or N within 2.65, 2.35 and 2.5 Å, and to Cl within 0.35 more. Two anions are bonded within 2.1 Å, or 2.3 with Cl. A metal's count of O leaves out an added O₂. Its bond to O is broken or made if it passes that length by 0.15 Å on both sides. Coordinates are in Å from the middle of the defect's anions, or from the O that has most of a lone hole, as are a form's distances to the chosen site and to other forms. The film's change leaves out any atom that is added or taken out, with its bonds.", "film's_making": "The film is modelled by 7 cubic, periodic and stoichiometric cells of 174 atoms, with no surface and no hydrogen of their own. A learned potential cooled each from a melt, at 30 K/ps from 1,900 to 700 K, at no pressure. Most compositions were cooled more slowly, but those like this one then tend to crystallise. 1 more of this film's cells was dropped for beginning to crystallise. r²SCAN relaxed the cells to zero pressure, though a cube keeps a shear stress of about 1 GPa, and aged them: it put a vacancy (neutral, and +2) or a proton at each O, or a hydride beside each metal atom, relaxed, undid that and relaxed again, and kept any form that was over 0.04 eV lower with no O–O or metal–metal bond. A wider search can still find lower ones. A sputtered or ALD film isn't made so, and its structure may differ.", "known_errors": "At 30 sites of ten such defects in three compositions, r²SCAN's search was repeated with up to twice the starts and other random shakes. Of their 55 forms, 51 kept their energy within 0.05 eV. The other four differed by 0.3 to 0.5 eV (20 to 35% of r²SCAN's mean gap), two each way, so a search can miss a lower form. In cells four times as large, relaxed again in r²SCAN at the lower cutoff and with no new search, 55 formation energies moved by 0.13 eV, and 39 levels by 0.12 (root mean squares; both about 9% of that gap). Those of charged added O, of two holes and of two trapped electrons moved by up to 0.5. One lone hole spread further there. At the same structures, 16 r²SCAN levels differed in VASP by 0.04 eV, and 47 formation energies by 0.08 (root mean squares; 3 and 6% of that gap). From each method's conduction edge, 27 two-electron levels of added O, and of N, F or Cl in an O's place, lay on average 0.60 eV higher in r²SCAN than in the RPA with G₀W₀'s edge, and 0.42 higher in HSE06 (20 and 14% of G₀W₀'s gap). DD-PBE0's and HISS's differed from the RPA's by 2 and 4% of it (root mean squares).", "lab_check": "No energy or level of this defect in an amorphous film was compared with a measurement, so those and their trends with composition are unchecked. We found no sound measured energy of a peroxide of In, Ga or Zn. In crystals, the enthalpies of making Li₂O₂, SrO₂ and BaO₂ from their metals' oxides and O₂ were compared with measured ones, at 298 K and with r²SCAN's harmonic modes. HSE06's were too high by 0.29 eV for each added O (a root mean square; 49% of their size), which misses our bar of 0.2 eV, DD-PBE0's by 49%, HISS's by 41% and r²SCAN's by 27%. HSE06's changes between metals were off by 17% of the measured changes, within our bar of 50%. In crystalline β-Ga₂O₃ a spin resonance is put down to a hole that traps itself on one O, though that is disputed. r²SCAN's search found none there, which is a miss. HSE06's direct relaxation was added after that, and so doesn't count, but traps one, with its level 0.14 eV (3% of the gap) over the valence edge. HSE06's gap of amorphous InGaZnO₄ is 21% under measured ones, and DD-PBE0's and HISS's are 8 to 9% over.", "cell": {"atoms": "In60 Zn12 O102", "side_Å": 13.26, "film's_density_g/cm³": 6.63}, "site": "cell 7, site 152, an O that was chosen for having the largest share of its cell's highest filled level in r²SCAN, though its defect then led to a lower form of the cell", "that_O_in_the_perfect_film": {"its_metals_(and_how_many_O_each_has)": "Zn at 1.94 Å (4 O), In at 2.08 Å (5 O), In at 2.11 Å (6 O), Zn at 2.18 Å (5 O)", "Bader_charge_e": -1.28, "electron's_potential_energy_over_the_mean_at_O_eV": -0.07, "atoms_within_3.5_Å_of_it_xyz": "O 0.00 0.00 0.00; Zn -1.32 0.21 1.42; In 1.28 0.94 -1.34; In 1.27 -0.98 1.38; Zn -0.63 -1.72 -1.20; O 0.31 -2.61 0.40; O 0.67 -0.83 -2.49; O 0.28 2.76 -0.60; O -0.68 -1.33 2.47; O -2.72 1.31 0.58; O -2.17 -1.00 -2.19; O 1.99 0.83 2.44; O -1.06 1.94 2.49; O 3.22 -0.67 0.62"}, "cell's_gap_eV": {"r²SCAN": 0.93, "HSE06": 1.94, "DD-PBE0": 2.57, "HISS": 2.83, "HSE06, relaxed": 2.01}, "calculated_static_permittivity_in_the_correction": 15.4, "charges": [{"charge": "+2", "starting_structures": "48, of which 2 shared their charge with a band, or had no bond to hold it", "it_is": "a peroxide ion", "bonds": ["O–O at 1.480 Å"], "its_anions": [{"atom": "O", "its_metals_(and_how_many_O_each_has)": "In at 2.22 Å (6 O), In at 2.29 Å (6 O)", "Bader_charge_e": -0.68}, {"atom": "O", "its_metals_(and_how_many_O_each_has)": "Zn at 1.95 Å (5 O), In at 2.16 Å (6 O)", "Bader_charge_e": -0.71}], "from_the_chosen_site_Å": 3.67, "film's_change": {"furthest_move": "O by 3.06 Å", "move_over_0.5_Å": "7 O and 2 In", "bonds_broken": "13 In–O and 1 Zn–O", "bonds_made": "10 In–O and 1 Zn–O"}, "atoms_within_3.5_Å_xyz": "O -0.48 -0.52 -0.21; O 0.48 0.52 0.21; Zn 2.26 -0.11 0.69; In -0.96 0.09 -2.29; In -0.61 2.38 0.44; In -0.28 -2.51 0.91; O -1.90 0.86 1.73; O 1.88 -2.11 0.25; O -1.45 2.05 -1.57; O 0.04 -1.81 -2.79; In -3.23 -0.49 0.65; O -0.17 -1.60 2.96; O 1.01 0.77 -3.13; O -2.41 -2.43 0.68", "its_own_atoms'_wavenumbers_cm⁻¹": [866, 562, 417, 291, 242, 174], "formation_energy_eV": {"r²SCAN": 0.68, "HSE06": 0.73, "DD-PBE0": 1.29, "HISS": 1.47, "HSE06, relaxed": 0.81}, "of_which_the_images'_correction_in_r²SCAN_eV": 0.25}, {"charge": "+1", "starting_structures": "13, of which 6 trapped their charge on other atoms and 7 spread the hole over many atoms", "no_form_in_r²SCAN": "r²SCAN found none here.", "the_hole_as_it_relaxed_in_HSE06_directly,_with_that_method's_lengths_and_spins": {"atoms_with_at_least_0.1_of_the_hole's_spin": [{"atom": "O", "its_metals_(and_how_many_O_each_has)": "Zn at 2.03 Å (5 O), In at 2.22 Å (6 O), In at 2.25 Å (6 O), Zn at 2.40 Å (5 O)", "spin": 0.71}, {"atom": "O", "its_metals_(and_how_many_O_each_has)": "Zn at 2.02 Å (5 O), In at 2.14 Å (6 O), In at 2.15 Å (6 O), In at 2.17 Å (5 O)", "spin": 0.11, "from_the_first_Å": 2.57}], "from_the_chosen_site_Å": 0.14, "from_the_other_charges'_forms_Å": {"+2": 3.6}, "film's_change": {"furthest_move": "O by 0.75 Å", "move_over_0.5_Å": "1 O", "bonds_made": "1 In–O"}, "formation_energy_eV": {"HSE06, relaxed": 1.75}}}], "levels_from_the_conduction_edge_eV": {"(+2/0)": {"r²SCAN": -0.34, "HSE06": -0.36, "DD-PBE0": -0.64, "HISS": -0.73, "HSE06, relaxed": -0.4}, "(+2/+1)": {"HSE06, relaxed": 0.94}, "(+1/0)": {"HSE06, relaxed": -1.75}}, "those_levels_over_the_valence_edge_eV": {"(+2/0)": {"r²SCAN": 0.59, "HSE06": 1.58, "DD-PBE0": 1.92, "HISS": 2.1, "HSE06, relaxed": 1.61}, "(+2/+1)": {"HSE06, relaxed": 2.95}, "(+1/0)": {"HSE06, relaxed": 0.26}}, "correlation_energy_U,_the_second_electron's_level_less_the_first's_eV": {"HSE06, relaxed": -2.69}, "notes": ["Adding this defect and undoing it lowered the cell by 0.43 eV in r²SCAN, so the search began again from the lower cell, in which the chosen O may have moved, and all values are counted from that.", "At charge +2, a lower form was kept from the search before that. Its film's change may include the difference between the two cells."], "note_on_the_runs": "A run of rough relaxations has up to four, with the time of all and the steps of the longest.", "run_times": ["rough r²SCAN relaxations of a search, in our DFT code, 64 runs (174 atoms): 91 to 2,623 s each on 4 vCPUs (AMD EPYC, Intel Xeon).", "relaxations with a learned potential, and not DFT, 2 runs (174 atoms): 7 to 9 s each on one shared H100.", "r²SCAN relaxation and single point, in our DFT code, 2 runs (174 atoms): 216 to 377 s each on 8 vCPUs (AMD EPYC, Intel Xeon).", "single points in HSE06, DD-PBE0, HISS, with the search for lower states, in our DFT code, 2 runs (174 atoms): 39 to 47 s each on one H100.", "HSE06 relaxation and single point, in our DFT code, 3 runs (174 atoms): 22 to 57 s each on one H100.", "r²SCAN force constants by finite differences, in our DFT code, 2 runs (174 atoms): 223 to 681 s each on 8 vCPUs (AMD EPYC, Intel Xeon).", "r²SCAN relaxation and single point, in our DFT code (174 atoms): 17 s on one H200.", "rough r²SCAN relaxations of a search, in our DFT code (174 atoms): 8 s on one H200.", "single points in r²SCAN, HSE06, DD-PBE0, HISS, with the search for lower states, in our DFT code (174 atoms): 140 s on one H100.", "single points in HSE06, with the search for lower states, in our DFT code (174 atoms): 41 s on one H100."]}